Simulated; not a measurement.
{"formula": "CsTbCdTe3", "space_group": "Cmcm", "property": "relaxed structure and formation energy", "method": {"name": "r²SCAN+rVV10", "program": "our DFT code", "known_error": "On compounds with a large volume per atom in our tests, it missed measured formation enthalpies by 0.06 eV per atom and volumes by 1.7% on average. Its competing phases and elements may have used any of our builds. Put on one zero, their energies agreed within 0.13 meV per atom in nine of ten, but about one magnetic run in fifty ended in another state."}, "notes": ["A learned potential took the relaxation's first steps, and DFT finished it. No distortion of lower symmetry was looked for, except any that an order of spins or orbitals brings, so the crystal may be unstable against one.", "The values with spin–orbit coupling rest on a further run, with no atom moved. All the others leave it out. In our tests on six compounds, our DFT code and VASP differed by 0.01 eV per atom on average in the coupling's effect on the formation energy.", "The hull is built from a list of measured and predicted phases of these elements, in the same method. Most of those were relaxed by a learned potential and then loosely by DFT, which in a few left the potential's cell as it was.", "A label such as Te1 counts that element's sites, in the structure's order.", "The formation energy is relative to bcc Cs, hcp Tb (taken without spin, though weak 5d moments would lower that metal by about 20 meV per atom in r²SCAN with 4f frozen), hcp Cd and trigonal Te.", "Our list of phases has no other structure of this formula, so none was compared.", "Tb is calculated as trivalent, with its 4f electrons held in the core, so their moment and levels are left out. Its PAW file is pslibrary's, regenerated with an added f projector that was set by agreement with VASP.", "Holding 4f in the core leaves false steps in formation energy from one lanthanide to the next. The energy above the hull mostly cancels these steps. A frozen 4f shell overstates the lanthanides' contraction. In our r²SCAN tests against measured cells, insulators' volumes were typically 2% too large with Pr or Nd and 1 to 2% too small with Dy to Tm, against 0.5% too large with Y, La or Lu.", "The gap in r²SCAN+rVV10 is typically 20 to 30% too narrow, by our tests.", "With spin–orbit coupling a gap in r²SCAN+rVV10 is usually too narrow, so it needn't be nearer the real one than the gap without.", "Its values with spin–orbit coupling are our DFT code's without it, plus the changes that VASP finds in r²SCAN, since our DFT code can't add it with our PAW files that hold 4f electrons in the core."], "values": {"formation_energy_eV_per_atom": -1.308, "energy_above_hull_meV_per_atom": 0, "band_gap_eV": 1.81, "gap_is_direct": false, "least_direct_gap_eV": 1.87, "density_g_per_cm3": 5.89, "volume_Å3_per_atom": 36.97, "magnetic_order_without_4f_moments": "none", "formation_energy_with_spin_orbit_eV_per_atom": -1.296, "band_gap_with_spin_orbit_eV": 1.56, "least_direct_gap_with_spin_orbit_eV": 1.62, "dimensions_of_bonding": 3, "is_polar": false, "nearest_neighbours_Å": {"Cd–Te": 2.79, "Tb–Te": 3.12, "Cs–Te": 3.81}, "neighbours": {"Cs": "8 Te (2 at 3.81, 4 at 3.91 and 2 at 4.05 Å)", "Tb": "6 Te (4 at 3.12 and 2 at 3.14 Å) [TbTe₆ octahedron, angles 86 to 94°]", "Cd": "4 Te (2 at 2.79 and 2 at 2.86 Å) [CdTe₄ tetrahedron, angles 104 to 119°]", "Te1": "2 Cd at 2.86 Å, 2 Tb at 3.14 Å and 2 Cs at 3.81 Å", "Te2": "1 Cd at 2.79 Å, 2 Tb at 3.12 Å and 3 Cs (2 at 3.91 and 1 at 4.05 Å)"}, "shortest_distances_of_other_pairs_Å": {"Tb–Cd": 3.77}, "lowest_mixture_of_other_formulas": [{"formula": "CsTbTe2", "space_group": "P6_3/mmc", "share_of_atoms": 0.667, "formation_energy_eV_per_atom": -1.671, "structure_is_by_analogy": true}, {"formula": "CdTe", "space_group": "F-43m", "share_of_atoms": 0.333, "formation_energy_eV_per_atom": -0.517, "structure_is_from": "the Materials Project"}], "energy_above_that_mixture_meV_per_atom": -22}, "measured": ["Measured at an unlisted temperature: a = 4.496 Å, b = 16.779 Å and c = 11.780 Å (Liu et al., Inorganic Chemistry, 2008; COD 4304179). The relaxed volume is 0.1% smaller. In the measured cell, the relaxed fractional coordinates put every atom within 0.02 Å of its measured place.", "Measured: density 5.883 g/cm³ (orthorhombic, X-ray density).", "Measured: density 5.883 g/cm³ (orthorhombic, calculated from X-ray cell).", "Measured: volume 37.03 Å³/atom (293 K, diffraction)."], "structure": {"cell": {"a": 4.502, "b": 16.719, "c": 11.79}, "sites": [["Cs", "4c", 0, 0.2516, 0.25], ["Tb", "4a", 0, 0, 0], ["Cd", "4c", 0, 0.541, 0.25], ["Te", "4c", 0, 0.9357, 0.25], ["Te", "8f", 0, 0.3748, 0.5459]], "relaxed_in": "r²SCAN+rVV10", "before_relaxation": {"source": "a measured one from the Crystallography Open Database", "space_group": "Cmcm", "cell": {"a": 4.496, "b": 16.779, "c": 11.78}, "sites": [["Cs", "4c", 0, 0.2524, 0.25], ["Tb", "4a", 0, 0, 0], ["Cd", "4c", 0, 0.5403, 0.25], ["Te", "4c", 0, 0.936, 0.25], ["Te", "8f", 0, 0.3758, 0.5466]]}}, "notes_on_the_results": {"notes": ["Through its 6 Te, Tb shares edges with 2 Tb and 4 Cd, and corners with 2 Tb (Tb–Te–Tb 140°). Through its 4 Te, Cd shares edges with 4 Tb, and corners with 2 Cd (Cd–Te–Cd 104°). That count leaves out Cs.", "The relaxed crystal is itself among the listed phases, one from the Materials Project, and the Materials Project or the COD lists a sample in its space group.", "No moments survive from a start with parallel spins.", "The band gap is indirect, from Γ to the zone-boundary point k = (0, 1, 0). The least direct gap lies at Γ. Here k is in the reciprocal axes of the conventional cell.", "In VASP's r²SCAN, the gap with spin–orbit coupling is 1.61 eV, against 1.86 eV without it. Its band edges weren't searched for again with spin–orbit coupling, so its gap with that may be too wide."]}, "run_times": {"relaxation_and_ground_state": ["Our DFT code, r²SCAN+rVV10 single point (12 atoms, 24 k-points, spin-polarised): 30 s on 4 vCPUs (AMD EPYC).", "Our DFT code, r²SCAN+rVV10 relaxation, 2 runs (12 atoms): 8 s (120 k-points, 2 steps) and 17 s (24 k-points, 7 steps) on 16 vCPUs (AMD EPYC).", "Our DFT code, r²SCAN+rVV10 single point with band energies (12 atoms, 24 k-points, bands at 48 k-points): 8 s on 16 vCPUs (AMD EPYC).", "Our DFT code, r²SCAN+rVV10 single point with band energies (12 atoms, 24 k-points, bands at 8 k-points): 21 s on 4 vCPUs (AMD EPYC)."]}}